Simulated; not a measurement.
{"formula": "SrMgInAl2", "space_group": "Imm2", "property": "electric field gradients and quadrupole couplings", "method": {"name": "r²SCAN", "program": "dft", "known_error": "In our tests on 74 crystals, 83 quadrupole couplings of various elements lay typically 10% from the measured ones, and within 25% four times in five, though small ones can be far off."}, "notes": ["The gradients are for atoms at rest. Vzz is the tensor's principal value of largest size. A coupling is the size of eQVzz/h, for the isotope's tabulated quadrupole moment Q (Stone, IAEA, INDC(NDS)-0833, 2021). A site's number counts its element's sites in the structure's order.", "Spin–orbit coupling is left out, which can move the gradients at and beside In. In our tests it moved some heavy elements' by next to nothing, and Bi's in Bi₂Se₃ by over half."], "caution": "Some of these results are doubtful; see the notes after them.", "values": {"sites": {"Sr": {"Vzz_1e21_V_per_m2": 2.32, "asymmetry": 0.03, "isotope": "87Sr", "quadrupole_coupling_size_MHz": 17.1, "highest_NQR_line_MHz": 2.85}, "Mg": {"Vzz_1e21_V_per_m2": -1.08, "asymmetry": 0.4, "isotope": "25Mg", "quadrupole_coupling_size_MHz": 5.2, "highest_NQR_line_MHz": 1.51}, "In": {"Vzz_1e21_V_per_m2": -3.95, "asymmetry": 0.83, "isotope": "115In", "quadrupole_coupling_size_MHz": 73.7, "highest_NQR_line_MHz": 11.6}, "Al1": {"Vzz_1e21_V_per_m2": -0.43, "asymmetry": 0.74, "Vzz_axis": "along b", "isotope": "27Al", "quadrupole_coupling_size_MHz": 1.51, "highest_NQR_line_MHz": 0.418}, "Al2": {"Vzz_1e21_V_per_m2": 0.92, "asymmetry": 0.49, "Vzz_axis": "along b", "isotope": "27Al", "quadrupole_coupling_size_MHz": 3.25, "highest_NQR_line_MHz": 0.934}}}, "structure": {"cell": {"a": 4.485, "b": 4.582, "c": 12.093}, "sites": [["Sr", "2a", 0, 0, 0], ["Mg", "2b", 0, 0.5, 0.258], ["In", "2a", 0, 0, 0.6128], ["Al", "2a", 0, 0, 0.388], ["Al", "2b", 0, 0.5, 0.7582]], "relaxed_in": "r²SCAN", "starting_structure": "a calculated one from the Alexandria database"}, "ground_state": {"method": "r²SCAN", "program": "dft", "energy_above_hull_meV_per_atom": 17, "magnetic_order": "none"}, "notes_on_the_results": {"notes": ["By Löwdin's projections, Al1's p orbital along the axis of Vzz holds 1.02 electrons, and the two across it 0.80 each on average; Al2's p orbital along the axis of Vzz holds 0.78 electrons, and the two across it 0.80 each on average. These counts move charge from anions to cations, so they compare only between sites with like neighbours, and to about 0.03 electron. In our tests such counts followed large changes of a gradient, but not always those of about 10%.", "At Sr, Mg and In, a coarser mesh of k-points may change the gradient by up to a quarter, or by 0.04 × 10²¹ V/m² where it is small.", "Where the asymmetry is near 1, Vzz's sign and axis say little."]}, "run_times": {"this_property": ["r²SCAN single point with electric field gradients (5 atoms, 3,200 k-points): 12 s on 16 vCPUs (Intel Xeon).", "r²SCAN single point with electric field gradients (5 atoms, 1,600 k-points): 19 s on 4 vCPUs (Intel Xeon).", "r²SCAN single point (5 atoms, 768 k-points): 16 s on 4 vCPUs (Intel Xeon).", "Together these used 5.5 vCPU-minutes."]}}